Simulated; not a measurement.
{"formula": "Sc6MnRu5", "space_group": "Immm", "property": "relaxed structure and formation energy", "method": {"name": "r²SCAN", "program": "dft", "known_error": "On magnetic metals in our tests, it missed measured formation enthalpies by 0.08 eV per atom and volumes by 2% on average. Its competing phases and elements may have used any of our builds. Put on one zero, their energies agreed within 0.13 meV per atom in nine of ten, but about one magnetic run in fifty ended in another state."}, "notes": ["A learned potential took the relaxation's first steps, and DFT finished it. No distortion of lower symmetry was looked for, except any that an order of spins or orbitals brings, so the crystal may be unstable against one.", "The hull is built from a list of measured and predicted phases of these elements, in the same method. Most of those were relaxed by a learned potential and then loosely by DFT, which in a few left the potential's cell as it was.", "In our tests the cohesive energies of 22 transition metals missed by 0.4 eV per atom on average, and a compound carries its elements' errors in proportion.", "The states at the Fermi level are averaged over about 0.1 eV.", "A label such as Sc1 counts that element's sites, in the structure's order.", "The formation energy is relative to hcp Sc (ferromagnetic in r²SCAN, unlike the real metal; the moments lower that metal by about 40 meV per Sc atom), antiferromagnetic δ-Mn (lower in r²SCAN than its usual form) and hcp Ru.", "Our list of phases has no other structure of this formula, so none was compared.", "r²SCAN can give a metal moments that are too large, or that the real one lacks, and can choose the wrong order."], "values": {"formation_energy_eV_per_atom": -0.535, "energy_above_hull_meV_per_atom": 0, "cohesive_energy_eV_per_atom": 5.44, "band_gap_eV": 0.0, "states_at_fermi_level_per_eV_per_atom": 0.61, "unenhanced_sommerfeld_coefficient_mJ_per_K2_per_mol_of_atoms": 1.43, "density_g_per_cm3": 6.89, "volume_Å3_per_atom": 16.66, "magnetic_order": "antiferromagnetic", "kind_of_order_is_decided_in_this_method": true, "net_moment_μB_per_formula_unit": 0.0, "dimensions_of_bonding": 3, "is_polar": false, "nearest_neighbours_Å": {"Sc–Ru": 2.74, "Sc–Mn": 2.84}, "neighbours": {"Sc1": "6 Ru (2 at 2.74, 2 at 2.75 and 2 at 2.76 Å), 2 Mn at 2.84 Å and 6 Sc (1 at 3.05, 4 at 3.26 and 1 at 3.41 Å)", "Sc2": "7 Ru at 2.74 to 2.82 Å, 1 Mn at 2.87 Å and 6 Sc at 3.12 to 3.32 Å", "Mn": "8 Sc (4 at 2.84 and 4 at 2.87 Å) and 6 Ru (4 at 3.14 and 2 at 3.23 Å)", "Ru1": "8 Sc (4 at 2.74 and 4 at 2.82 Å), 4 Ru at 3.22 Å and 2 Mn at 3.23 Å", "Ru2": "8 Sc (2 at 2.76, 2 at 2.78 and 4 at 2.82 Å), 2 Mn at 3.14 Å and 4 Ru (2 at 3.23 and 2 at 3.27 Å)", "Ru3": "8 Sc (2 at 2.74, 2 at 2.75 and 4 at 2.76 Å) and 6 Ru (2 at 3.22, 2 at 3.23 and 2 at 3.27 Å)"}, "lowest_mixture_of_other_formulas": [{"formula": "Sc5Ru4", "space_group": "I4/mmm", "share_of_atoms": 0.75, "formation_energy_eV_per_atom": -0.565, "structure_is_from": "our own calculations"}, {"formula": "Sc3Ru2", "space_group": "I4/mmm", "share_of_atoms": 0.139, "formation_energy_eV_per_atom": -0.564, "structure_is_by_analogy": true}, {"formula": "Mn3Ru", "space_group": "P4/mmm", "share_of_atoms": 0.111, "formation_energy_eV_per_atom": -0.151, "structure_is_from": "our own calculations"}], "energy_above_that_mixture_meV_per_atom": -16}, "structure": {"cell": {"a": 4.546, "b": 6.458, "c": 13.618}, "sites": [["Sc", "4g", 0, 0.2637, 0], ["Sc", "8l", 0, 0.2427, 0.3281], ["Mn", "2b", 0, 0.5, 0.5], ["Ru", "2c", 0.5, 0.5, 0], ["Ru", "4i", 0, 0, 0.1595], ["Ru", "4j", 0.5, 0, 0.3322]], "relaxed_in": "r²SCAN", "before_relaxation": {"source": "a calculated one from the Alexandria database", "space_group": "Immm", "cell": {"a": 4.55, "b": 6.491, "c": 13.661}, "sites": [["Sc", "4g", 0, 0.2621, 0], ["Sc", "8l", 0, 0.2437, 0.3287], ["Mn", "2b", 0, 0.5, 0.5], ["Ru", "2c", 0.5, 0.5, 0], ["Ru", "4i", 0, 0, 0.1591], ["Ru", "4j", 0.5, 0, 0.3322]]}}, "notes_on_the_results": {"notes": ["The relaxed crystal is itself among the listed phases, one from Alexandria."]}, "run_times": {"relaxation_and_ground_state": ["The learned potential PET-OMat, first guess at the structure, which DFT may not use (12 atoms): 6 s on 4 vCPUs (AMD EPYC).", "r²SCAN single point, 3 runs (spin-polarised): from 16 s (12 atoms, 48 k-points) to 2.4 min (24 atoms, 120 k-points, light settings) on 4 vCPUs, summing to 3.5 min.", "r²SCAN single point, 6 runs (spin-polarised): from 8 s (12 atoms, 240 k-points, light settings) to 67 s (24 atoms, 288 k-points) on 16 vCPUs (AMD EPYC), summing to 3.0 min.", "r²SCAN relaxation (12 atoms, 192 k-points, spin-polarised, 6 steps): 78 s on 4 vCPUs (Intel Xeon 6975P-C).", "r²SCAN relaxation (24 atoms, 120 k-points, spin-polarised, 4 steps): 54 s on 16 vCPUs (AMD EPYC).", "r²SCAN single point with band energies (24 atoms, 288 k-points, bands at 178 k-points, spin-polarised): 2.0 min on 16 vCPUs (AMD EPYC).", "Together these used 1.9 vCPU-hours."]}}